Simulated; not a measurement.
{"formula": "AgPdAuO4", "space_group": "Imma", "property": "electric field gradients and quadrupole couplings", "method": {"name": "r²SCAN", "program": "dft", "known_error": "These runs use's own PAW data, which differ from the ground state's."}, "notes": ["The gradients are for atoms at rest. Vzz is the tensor's principal value of largest size. A coupling is the size of eQVzz/h, for the isotope's tabulated quadrupole moment Q (Stone, IAEA, INDC(NDS)-0833, 2021). A site's number counts its element's sites in the structure's order.", "Spin–orbit coupling is left out, which can move the gradients at and beside Au. In our tests it moved some heavy elements' by next to nothing, and Bi's in Bi₂Se₃ by over half.", "The remaining notes are on the crystal's structure and ground state.", "r²SCAN puts Cu's and Ag's filled d levels too high, so such a compound's gap is typically 0.8 to 1.5 eV too narrow, and can close."], "caution": "Some of these results are doubtful; see the notes after them.", "structure": {"cell": {"a": 5.939, "b": 6.083, "c": 10.34}, "sites": [["Ag", "4e", 0, 0.25, 0.6511], ["Pd", "4a", 0, 0, 0], ["Au", "4c", 0.25, 0.25, 0.25], ["O", "8h", 0, 0.0372, 0.1953], ["O", "8i", 0.2188, 0.25, 0.9858]], "relaxed_in": "r²SCAN", "starting_structure": "a calculated one from the Alexandria database"}, "values": {"sites": {"Ag": {"Vzz_1e21_V_per_m2": 8.58, "asymmetry": 0.3}, "Pd": {"Vzz_1e21_V_per_m2": null}, "Au": {"Vzz_1e21_V_per_m2": 17.2, "asymmetry": 0.93, "Vzz_axis": "along b", "isotope": "197Au", "quadrupole_coupling_size_MHz": 228, "highest_NQR_line_MHz": 129}, "O1": {"Vzz_1e21_V_per_m2": -7.59, "asymmetry": 0.17, "isotope": "17O", "quadrupole_coupling_size_MHz": 4.7, "highest_NQR_line_MHz": 1.4}, "O2": {"Vzz_1e21_V_per_m2": -13.5, "asymmetry": 0.13, "isotope": "17O", "quadrupole_coupling_size_MHz": 8.35, "highest_NQR_line_MHz": 2.5}}}, "ground_state": {"method": "r²SCAN", "program": "dft", "energy_above_hull_meV_per_atom": 100, "magnetic_order": "none"}, "notes_on_the_results": {"notes": ["In 10²¹ V/m², Vzz comes out as +5.91 (asymmetry 0.20) at Pd. That isn't given as a value, since it's what is left of large parts that cancel, on which our codes have disagreed.", "By Löwdin's projections in the DFT code, Au's d orbitals hold 9.06 electrons, and dxy + dx²−y² − (dxz + dyz)/2 − dz² is +0.30, with z along the axis of Vzz. These counts move charge from anions to cations, so they compare only between sites with like neighbours, and to about 0.03 electron. A positive imbalance makes Vzz more positive, but uneven p orbitals, which aren't counted, often outweigh it.", "The gradient at Au is less sure than the known error says. Those of linear gold(I) were 11 to 38% too small, and those of square-planar gold(III) up to 1.9 mm/s off, most of all where the measured one is near zero.", "Where the asymmetry is near 1, Vzz's sign and axis say little."]}, "run_times": {"this_property": ["r²SCAN single point with electric field gradients (14 atoms, 200 k-points): 37 s on 4 vCPUs (Intel Xeon).", "r²SCAN single point (14 atoms, 200 k-points): 27 s on 4 vCPUs (AMD EPYC).", "Together these used 4.3 vCPU-minutes."]}}